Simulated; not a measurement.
{"formula": "MgNi2SbO6", "space_group": "R3", "property": "magnetic ground state among collinear orders", "method": {"name": "r²SCAN+U (U = 2.4 eV on Ni)", "program": "dft", "known_error": "On oxides and halides with a U in our tests, it told rightly whether a magnet has a net moment or is an antiferromagnet in 158 of 184, missed measured ordered moments by 0.3 μB on average, and gave an order to 10 of 11 that really have none. Its competing phases and elements may have used one too. Put on one zero, their energies agreed within 0.13 meV per atom in nine of ten, but about one magnetic run in fifty ended in another state."}, "notes": ["The moments are spins alone, and a site's is that within a sphere whose radius is about 0.4 of its atom's shortest bond.", "A label such as Ni1 counts that element's sites, in the structure's order.", "The values with spin–orbit coupling rest on a further run, with no atom moved and the spins started along c. All the others leave it out.", "The polarisation is averaged over about 0.1 eV."], "caution": "Some of these results are doubtful; see the notes after them.", "structure": {"cell": {"a": 5.081, "c": 13.834}, "sites": [["Mg", "3a", 0, 0, 0], ["Ni", "3a", 0, 0, 0.2021], ["Ni", "3a", 0, 0, 0.7067], ["Sb", "3a", 0, 0, 0.5074], ["O", "9b", 0.0045, 0.3096, 0.1082], ["O", "9b", 0.0423, 0.6805, 0.2708]], "relaxed_in": "r²SCAN+U (U = 2.4 eV on Ni)", "starting_structure": "a calculated one from the Alexandria database"}, "values": {"magnetic_order": "ferromagnetic", "kind_of_order_is_decided_in_this_method": false, "net_moment_μB_per_formula_unit": 3.0, "magnetisation_T": 0.34, "site_moments_μB": {"Ni1": 1.39, "Ni2": 1.52}, "spin_polarisation_at_fermi_level_percent": 100, "whole_band_gap_of_the_insulating_spin_eV": 3.85, "with_spin_orbit": {"sizes_of_spin_moments_μB": {"Ni": {"from": 1.39, "to": 1.52}}, "net_spin_moment_μB_per_formula_unit": 3.0}, "without_it_on_the_same_k_points": {"sizes_of_spin_moments_μB": {"Ni": {"from": 1.39, "to": 1.52}}, "net_spin_moment_μB_per_formula_unit": 3.0}, "list_of_orders": [{"order": "parallel spins", "energy_meV_per_magnetic_atom": 0}, {"order": "spins opposed in 1/6 of the Ni1–Ni2 pairs at 3.69 Å and 1/6 at 3.77 Å", "energy_meV_per_magnetic_atom": 21}, {"order": "spins opposed in 1/3 of the Ni1–Ni2 pairs at 3.69 Å and 1/3 at 3.77 Å", "energy_meV_per_magnetic_atom": 44}, {"order": "spins opposed in all of the Ni1–Ni2 pairs at 3.69 Å and none at 3.77 Å", "energy_meV_per_magnetic_atom": 52}]}, "ground_state": {"method": "r²SCAN+U", "program": "dft", "energy_above_hull_meV_per_atom": 31}, "notes_on_the_results": {"notes": ["By their coarse meshes of k-points, the list's energies can be several meV off.", "The magnetic order is undecided, since the lowest states are too close to rank with confidence. One of them has opposed spins and no net moment, and the values are for another.", "This is the lowest state found from ten collinear starts. The list's distances and energies, per Ni, are from rougher runs with fewer k-points, on the structure relaxed from parallel spins. With the two compared states relaxed and with the full k-points, the best other state (spins opposed in 2/3 of the pairs at 3.69 Å and 2/3 at 3.77 Å) lies 0.1 meV per Ni higher. The list leaves out further states, from +56 up.", "The best other state, which lay at +75 meV per Ni in the rougher runs, has relaxed into a structure that differs from the ground state's by a strain of up to 2.4% and shifts of up to 0.08 Å. A start with parallel spins that is relaxed from there reaches no clearly lower form.", "The Ni ions lie on a symmetry axis and, by a rough count from the net moment, may have their d level partly filled, and no run started from a Jahn–Teller distortion that alternates from ion to ion. So r²SCAN+U could have missed a gap that needs such a distortion, or an order of the orbitals or charges.", "The electrons with a U may settle in several states, and this is the lowest that a search found in this cell.", "It is a half-metal, with its gap in the minority spin.", "The crystal comes out as a metal with its U, which suits insulators: a U favours moments, and an order of charges or orbitals that would open a gap can be missed."]}}